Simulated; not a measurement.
{"formula": "La2Pd4Sn3Bi", "space_group": "P-4m2", "property": "orbital make-up of the electronic states", "method": {"name": "r²SCAN, with Löwdin's projections of the states", "program": "our DFT code", "known_error": "In our tests on 61 crystals, our DFT code and VASP agreed within 0.05 eV on a centre and 1 point on a share nine times in ten, but another choice of orbitals often changes a share by 10 to 60% of itself, and typically moves a centre by 0.1 eV, or by 0.3 for an early metal's d and 0.7 for a metal's p."}, "notes": ["Our DFT code projects the states on free atoms' orbitals, made orthogonal by Löwdin's method, and our own script averages over energy, so counts and shares are approximate.", "A shell's centre is the mean energy of the middle 80% of its filled states, over all its element's atoms, and its marks are the means around their 10% and 90% points. Its count includes its share of the bonds, so a formally empty shell has one too.", "Energies are from the Fermi level, and states are counted down to −12 eV, or −17 for La 5d, Sn 5s, Sn 5p, Bi 6s and Bi 6p. A shell may have gaps between its marks, so its centre is a mean and needn't be a level. Weight in a distant band can pull a mark far out, and the centre too.", "Densities of states are of both spins, and are converged to about 5%, except beside narrow peaks and in dips. Those at the Fermi level are averaged over about 0.1 eV, so beside a steep edge they take in its tail.", "The rest of the states lies in shells that aren't named, such as most elements' outer s, or in no orbital, as between the atoms. Most metals' empty p shells aren't projected on, so their neighbours' counts and shares take in part of that weight.", "The d shell of La is wide enough to take in part of the neighbours' states, so its weight in the filled states and at the Fermi level can be too high.", "The f shell of La is empty in the free atom, so its count is mixed in from other states, and its weight in the filled states and at the Fermi level depends much on the projection.", "These states are calculated without spin–orbit coupling, which would split Bi 6p and Sn 5p."], "values": {"filled_shells": {"La 5d": {"electrons_per_atom": 2.0, "centre_eV": -2.13, "lower_mark_eV": -6.5, "upper_mark_eV": -0.2}, "La 4f": {"electrons_per_atom": 0.2, "centre_eV": -1.66, "lower_mark_eV": -4.4, "upper_mark_eV": -0.1}, "Pd 4d": {"electrons_per_atom": 9.3, "centre_eV": -3.27, "lower_mark_eV": -4.5, "upper_mark_eV": -1.9}, "Sn 5s": {"electrons_per_atom": 1.4, "centre_eV": -7.61, "lower_mark_eV": -8.7, "upper_mark_eV": -2.4}, "Sn 5p": {"electrons_per_atom": 2.8, "centre_eV": -2.76, "lower_mark_eV": -4.9, "upper_mark_eV": -0.4}, "Bi 6s": {"electrons_per_atom": 1.7, "centre_eV": -11.37, "lower_mark_eV": -12.3, "upper_mark_eV": -4.2}, "Bi 6p": {"electrons_per_atom": 3.2, "centre_eV": -3.49, "lower_mark_eV": -6.5, "upper_mark_eV": -0.8}}, "states_at_the_fermi_level_per_eV_per_atom": 0.59, "mean_states_per_eV_per_atom_in_ranges_from_the_fermi_level": {"−1.5 to 0 eV": 0.58, "−0.3 to 0 eV": 0.6, "0 to 0.3 eV": 0.53, "0 to 1.5 eV": 0.44}, "shares_at_the_fermi_level_percent": {"Sn 5p": 31, "La 5d": 29, "Pd 4d": 20, "Bi 6p": 5, "La 4f": 4, "Sn 5s": 3, "Bi 6s": 2, "the rest": 6}, "states_at_the_fermi_level_per_eV_per_atom_of_its_element": {"La 5d": 0.86, "La 4f": 0.11, "Pd 4d": 0.3, "Sn 5s": 0.056, "Sn 5p": 0.61, "Bi 6s": 0.12, "Bi 6p": 0.32}}, "structure": {"cell": {"a": 4.659, "c": 10.767}, "sites": [["La", "2g", 0, 0.5, 0.237], ["Pd", "1a", 0, 0, 0], ["Pd", "1b", 0.5, 0.5, 0], ["Pd", "2g", 0, 0.5, 0.6365], ["Sn", "1c", 0.5, 0.5, 0.5], ["Sn", "2g", 0, 0.5, 0.8785], ["Bi", "1d", 0, 0, 0.5]], "relaxed_in": "r²SCAN", "starting_structure": "a calculated one from the Alexandria database"}, "ground_state": {"method": "r²SCAN", "program": "our DFT code", "energy_above_hull_meV_per_atom": 55, "magnetic_order": "none"}, "notes_on_the_results": {"notes": ["Within 1.5 eV of the Fermi level the density of states, per eV and atom and averaged over about 0.1 eV, is highest (0.66) at −0.95 eV. Within 1.5 eV of the Fermi level it is lowest (0.32) at +1.00 eV."]}, "run_times": {"this_property": ["Our DFT code, r²SCAN single point with density of states (10 atoms, 256 k-points, 1,176-point k-mesh for the density of states): 40 s on 16 vCPUs (AMD EPYC)."]}}